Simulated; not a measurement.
{"formula": "TiNiSn", "space_group": "F-43m", "property": "sound speeds, the Debye temperature, and rough estimates of the thermal conductivity", "method": {"name": "Christoffel's equation for sound, starting from the crystal as relaxed in OFR2", "program": "VASP 6.6.1", "run_in": "OFR2", "by_quantity": ["Debye temperature, longitudinal speed of sound, transverse speed of sound: OFR2, from the elastic constants"], "in_general": "The elastic constants, from strained cells in the ground state's own method, give the speeds and the Debye temperature. Cahill's model gives the conductivity of a glass, and Slack's formula a rough one for the crystal, with no scattering calculated and the anharmonicity guessed from Poisson's ratio. In our test on 51 measured crystals, with r²SCAN's elastic constants, Slack's was typically off by a factor of 2.6, either way. The ground state's own program gives the stresses. Our own scripts fit the elastic constants to them, and apply the published formulas."}, "structure": {"cell": {"a": 5.88}, "sites": [["Ti", "4a", 0, 0, 0], ["Ni", "4c", 0.25, 0.25, 0.25], ["Sn", "4b", 0.5, 0.5, 0.5]], "relaxed_in": "OFR2", "starting_structure": "a calculated one from the Materials Project"}, "values": {"longitudinal_sound_speed_of_a_polycrystal_in_km/s": 5.75, "shear_sound_speed_of_a_polycrystal_in_km/s": 3.21, "Debye_mean_of_the_sound_speeds_in_km/s": 3.57, "highest_sound_speed_in_any_direction_in_km/s": 5.83, "lowest_sound_speed_in_any_direction_in_km/s": 3.14, "acoustic_impedance_of_a_polycrystal_in_MRayl": 42.3, "Debye_temperature_from_the_elastic_constants_in_K": 414, "least_lattice_thermal_conductivity_at_300_K_by_Cahill's_model_in_W/(m_K)": 0.91, "lattice_thermal_conductivity_at_300_K_by_Slack's_formula_in_W/(m_K)": 26.3}, "notes_on_the_results": {"notes": ["Sound, from the elastic constants by VASP's OFR2: in a polycrystal 5.75 km/s lengthwise and 3.21 in shear, from a bulk modulus of 142 GPa, a shear modulus of 75.8 GPa and a density of 7.36 g/cm³. Its acoustic impedance is 42.3 MRayl.", "The three waves' speeds in km/s are 5.83, 3.14 and 3.14 along a. Over all directions they range from 3.14 to 5.83.", "Debye temperature: 414 K, from a mean speed of 3.57 km/s, which is over the single crystal's directions and weights the slowest waves most.", "Cahill's model gives 0.91 W/(m K) at 300 K for the conductivity that its lattice would have as a glass, which is roughly the least that it could have.", "Slack's formula gives 26 W/(m K) at 300 K, for 3 atoms in the primitive cell and a Grüneisen parameter of 1.62, which is only guessed from Poisson's ratio, 0.27. No scattering of phonons was calculated."]}, "run_times": {"this_calculation": ["The learned potential PET-OMat, finite-difference Hessian to precondition DFT's relaxation, 2 runs (3 atoms): 7 s each on 4 vCPUs (Intel Xeon).", "VASP, OFR2 relaxation in a fixed cell for the elastic constants, 2 runs (3 atoms, 1,024 k-points): 2.5 min (2 steps) and 3.1 min (3 steps) on 16 vCPUs.", "Together these used 90 vCPU-minutes."]}}